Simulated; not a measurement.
{"material": "amorphous SiO₂/largely crystalline HfO₂ with an oxide layer of 75% V and 25% La", "family": "dipole layers between amorphous silica and largely crystalline hafnia", "design": {"dopant": "La", "codopant": "V", "share": 75}, "added_cations_1e14_per_cm2": {"La": 1.81, "V": 5.44}, "method": "Learned potentials made this structure. NEP89 quenched the two films, and PET-MAD relaxed them, and then, with every mass set to 25 u, melted the middle of the stack at 5000 K, held it at 3200 K for 4.5 ps, cooled it to 1400 K in 9 ps and then to 100 K, and relaxed it. r²SCAN at 500 eV (PAW, Γ point, dipole correction) then relaxed it for up to 12 steps, towards 0.12 eV/Å. Atoms tagged 0 stayed where the potentials put them, and those tagged 2 moved as one body. The undoped stacks' and crystalline oxides' values were calculated beforehand in the DFT code, with the same PAW files. A threshold shift is the vacuum step of a blank, which is the same stack with a layer of HfO₂, less this stack's.", "check_against_measurements": "This method missed its check: for six elements, differences between mean shifts were 0.32 V off, where 0.25 was allowed and predicting no change gives 0.44. That supports a large change's direction, and not its size. The other quantities are unchecked. No measured shift was compared for V.", "limits": "There is no silicon channel, gate metal or fixed charge, and the layer was put at the interface by hand. The potentials have no explicit long-range electrostatics. PET-MAD's energies favour large dipoles more than r²SCAN's do, so it probably exaggerates differences between layers. The slab's free faces can set its gap. The melt's height is fixed by an assumed volume for each oxide, which the added thickness mostly repeats.", "note": "This is one small glass. Its step scatters from glass to glass by 0.6 to 1.2 V, depending on the layer, so only the mean of many is a prediction. A state's shares are as the DFT code divides it among the atoms, and another division would give other shares.", "zero_of_the_shifts": "The blank only adds HfO₂ to HfO₂, which should shift nothing, yet its vacuum step lies 0.26 ± 0.05 V from that of the stack with no layer, for an unknown cause. So the zero of these shifts is unsure by about that much, and those from the blank were mostly more negative than the measured ones.", "threshold_shift_of_all_cells_V": {"mean": -0.343, "standard_error": 0.073, "cells": 127, "mean_from_the_stack_with_no_layer": -0.077}, "r2SCAN": {"vacuum_step_hafnia_less_silica_eV": -2.034, "slab_gap_eV": 1.789, "highest_filled_state_shares": {"Si": 0.04, "O": 0.94, "Hf": 0.0, "V": 0.0, "La": 0.02}, "lowest_empty_state_shares": {"Si": 0.0, "O": 0.23, "Hf": 0.01, "V": 0.75, "La": 0.0}, "threshold_shift_V": 0.554, "largest_force_left_eV_per_angstrom": 0.048, "dopants": {"La": {"effective_coordination_number": 4.3, "oxygen_bond_angstrom": 2.358, "share_of_its_oxygens_on_Si": 0.3, "share_of_its_oxygens_on_Hf": 0.6}, "V": {"effective_coordination_number": 3.85, "oxygen_bond_angstrom": 1.739, "share_of_its_oxygens_on_Si": 0.17, "share_of_its_oxygens_on_Hf": 0.52}}, "Si_O_Si_bridges": 44, "oxygens_on_one_Si": 8, "O_O_bonds": 0}, "structure_from_the_learned_potentials": {"cell_angstrom": [10.5, 10.5, 30.0], "elements": "Si O Si O O O O O O Si O O Si O O O Si O O O Si O O O Si O O O O O Si O Si Si Si Si Si Si O O O O O Si Si O O O Si O O Si O Si Si O O Si O Si O O O O Si O O O O O Si O O Hf O O O O O O O O Hf Hf O Hf O O Hf O O O O O O O O O Hf Hf Hf Hf Hf Hf Hf O Hf O O O O O Hf Hf Hf Hf O O O Hf O O O Hf O O O Hf O O O O O Hf Hf O O O O Hf O Hf O O V V O O V V O O O O V O La O O O O O O O O La V O O O", "tags": "00101001100001000111111100000101000011100011011011010110011001000110111021122122111211212121211222121211122111121121221122221122221212211212122111111111111111111111111111", "positions_angstrom": [[4.132, 8.754, 5.954], [2.688, 8.373, 5.252], [9.442, 10.236, 12.749], [7.721, 10.191, 6.315], [8.427, 9.507, 13.883], [3.812, 10.216, 6.562], [1.936, 1.716, 6.072], [4.07, 2.713, 10.193], [4.167, 8.515, 12.286], [5.612, 3.394, 6.666], [0.353, 2.418, 8.162], [10.269, 0.332, 6.668], [8.254, 7.881, 8.489], [9.45, 3.064, 10.284], [8.756, 3.938, 7.924], [3.432, 5.638, 8.372], [9.342, 2.672, 8.756], [1.988, 1.107, 10.861], [1.687, 7.43, 12.087], [6.707, 2.215, 10.491], [3.192, 7.57, 11.483], [7.352, 7.715, 12.388], [3.834, 3.808, 12.588], [1.292, 6.212, 9.834], [0.407, 1.832, 6.624], [3.043, 1.366, 8.342], [9.001, 9.326, 8.472], [4.945, 4.82, 6.242], [0.233, 7.231, 5.573], [9.299, 9.206, 11.47], [9.237, 6.753, 6.012], [3.199, 8.012, 9.922], [8.638, 3.799, 6.297], [2.546, 6.866, 8.997], [3.883, 5.871, 6.817], [1.753, 7.31, 6.099], [0.779, 6.268, 11.361], [5.146, 6.692, 14.642], [4.38, 0.149, 10.616], [9.83, 2.774, 5.796], [2.514, 5.866, 5.922], [5.71, 3.415, 8.27], [1.565, 2.225, 13.24], [4.528, 10.099, 12.156], [7.04, 8.724, 6.096], [6.131, 7.994, 14.604], [0.607, 10.314, 12.925], [8.46, 1.379, 8.278], [5.61, 3.161, 9.884], [8.948, 1.22, 12.614], [4.424, 7.41, 6.842], [8.609, 7.746, 11.38], [5.634, 8.903, 5.292], [6.967, 8.863, 13.485], [1.822, 0.781, 12.465], [9.16, 6.843, 7.635], [8.917, 5.226, 5.584], [3.353, 1.286, 9.947], [7.948, 7.389, 9.96], [3.354, 1.25, 6.773], [6.888, 8.104, 7.618], [1.102, 4.79, 12.009], [7.098, 3.296, 6.0], [4.581, 2.198, 6.262], [8.854, 0.055, 7.428], [6.798, 8.51, 17.503], [3.739, 6.062, 11.403], [1.863, 7.658, 7.719], [9.728, 6.583, 11.599], [6.005, 10.068, 12.856], [4.781, 5.045, 12.05], [8.114, 7.74, 5.349], [9.184, 1.564, 24.694], [2.055, 7.011, 16.154], [3.801, 3.137, 16.2], [6.375, 1.561, 24.744], [9.185, 5.066, 24.691], [7.952, 8.496, 21.147], [1.445, 3.313, 22.932], [3.94, 8.562, 24.695], [5.861, 3.379, 17.446], [0.666, 6.658, 20.437], [8.779, 10.293, 20.492], [10.479, 10.311, 24.32], [0.662, 3.533, 17.964], [3.942, 3.313, 20.676], [3.935, 1.569, 24.69], [8.338, 5.01, 21.168], [7.812, 1.563, 23.221], [5.237, 1.518, 21.111], [3.976, 6.812, 22.735], [5.457, 5.761, 13.326], [9.191, 8.564, 24.694], [8.914, 5.034, 13.719], [10.189, 1.234, 19.938], [3.932, 5.066, 24.695], [6.374, 5.062, 24.745], [3.97, 3.32, 22.735], [7.846, 4.993, 18.228], [5.229, 6.813, 24.321], [1.709, 3.302, 16.324], [2.564, 5.064, 23.219], [6.379, 2.024, 19.506], [1.422, 8.407, 19.64], [3.991, 10.496, 20.485], [6.695, 3.313, 22.931], [10.482, 6.813, 24.316], [4.264, 9.278, 17.4], [8.111, 3.14, 18.948], [4.679, 5.63, 18.395], [2.895, 3.401, 18.969], [9.221, 3.312, 22.737], [1.458, 5.071, 19.22], [9.278, 3.24, 20.621], [7.812, 5.063, 23.22], [1.442, 1.868, 19.165], [9.224, 10.311, 22.737], [1.125, 5.064, 24.742], [9.646, 5.462, 18.907], [9.089, 6.826, 20.503], [1.125, 1.562, 24.748], [6.381, 8.564, 24.746], [6.698, 10.312, 22.929], [5.224, 3.313, 24.318], [5.717, 3.904, 20.11], [2.984, 5.121, 20.916], [6.7, 6.814, 22.934], [5.232, 10.311, 24.319], [1.448, 10.313, 22.932], [3.975, 10.31, 22.738], [2.794, 8.695, 21.056], [9.225, 6.814, 22.734], [3.597, 7.089, 14.886], [2.567, 8.564, 23.221], [2.561, 1.564, 23.221], [1.928, 9.126, 16.268], [2.58, 5.125, 16.965], [1.451, 6.815, 22.927], [1.897, 7.126, 18.214], [10.475, 3.312, 24.321], [7.307, 0.116, 19.17], [7.817, 8.563, 23.222], [1.132, 8.562, 24.744], [5.247, 9.029, 19.76], [2.938, 10.295, 16.975], [2.154, 3.838, 13.014], [2.286, 10.28, 18.973], [5.399, 5.616, 15.888], [9.603, 5.08, 15.191], [5.264, 1.868, 16.146], [2.141, 4.514, 14.488], [3.86, 0.668, 15.796], [7.939, 1.673, 21.111], [6.26, 0.574, 16.819], [4.59, 4.626, 17.066], [5.948, 2.225, 14.765], [5.197, 6.774, 20.46], [1.804, 1.401, 17.143], [2.609, 1.583, 20.963], [0.333, 6.383, 15.45], [3.302, 0.316, 12.971], [4.682, 1.062, 18.791], [8.303, 5.26, 16.337], [9.998, 8.869, 19.681], [5.796, 4.52, 10.912], [8.136, 3.15, 12.012], [5.976, 9.708, 18.088], [7.293, 6.532, 19.351], [10.396, 3.573, 15.371], [0.69, 3.62, 20.425]]}, "structure_after_r2SCAN": {"cell_angstrom": [10.5, 10.5, 30.0], "elements": "Si O Si O O O O O O Si O O Si O O O Si O O O Si O O O Si O O O O O Si O Si Si Si Si Si Si O O O O O Si Si O O O Si O O Si O Si Si O O Si O Si O O O O Si O O O O O Si O O Hf O O O O O O O O Hf Hf O Hf O O Hf O O O O O O O O O Hf Hf Hf Hf Hf Hf Hf O Hf O O O O O Hf Hf Hf Hf O O O Hf O O O Hf O O O Hf O O O O O Hf Hf O O O O Hf O Hf O O V V O O V V O O O O V O La O O O O O O O O La V O O O", "tags": "00101001100001000111111100000101000011100011011011010110011001000110111021122122111211212121211222121211122111121121221122221122221212211212122111111111111111111111111111", "positions_angstrom": [[4.132, 8.754, 5.954], [2.688, 8.373, 5.252], [9.582, 10.284, 12.734], [7.721, 10.191, 6.315], [8.547, 9.597, 13.865], [3.812, 10.216, 6.562], [1.936, 1.716, 6.072], [4.097, 2.745, 10.195], [4.277, 8.561, 12.241], [5.612, 3.394, 6.666], [0.353, 2.418, 8.162], [10.269, 0.332, 6.668], [8.254, 7.881, 8.489], [9.439, 3.086, 10.283], [8.756, 3.938, 7.924], [3.432, 5.638, 8.372], [9.342, 2.672, 8.756], [2.053, 1.123, 10.875], [1.787, 7.481, 12.104], [6.714, 2.232, 10.529], [3.282, 7.609, 11.47], [7.467, 7.79, 12.387], [3.985, 3.839, 12.596], [1.324, 6.223, 9.876], [0.407, 1.832, 6.624], [3.043, 1.366, 8.342], [9.001, 9.326, 8.472], [4.945, 4.82, 6.242], [0.233, 7.231, 5.573], [9.43, 9.247, 11.462], [9.237, 6.753, 6.012], [3.245, 8.004, 9.902], [8.638, 3.799, 6.297], [2.546, 6.866, 8.997], [3.883, 5.871, 6.817], [1.753, 7.31, 6.099], [0.868, 6.309, 11.418], [5.356, 6.762, 14.628], [4.444, 0.184, 10.587], [9.83, 2.774, 5.796], [2.514, 5.866, 5.922], [5.71, 3.415, 8.27], [1.705, 2.273, 13.251], [4.628, 10.145, 12.123], [7.04, 8.724, 6.096], [6.297, 8.089, 14.601], [0.737, 10.344, 12.959], [8.46, 1.379, 8.278], [5.64, 3.186, 9.883], [9.118, 1.277, 12.583], [4.424, 7.41, 6.842], [8.717, 7.797, 11.375], [5.634, 8.903, 5.292], [7.094, 8.954, 13.462], [1.936, 0.821, 12.479], [9.16, 6.843, 7.635], [8.917, 5.226, 5.584], [3.396, 1.313, 9.935], [8.023, 7.407, 9.979], [3.354, 1.25, 6.773], [6.888, 8.104, 7.618], [1.236, 4.855, 12.1], [7.098, 3.296, 6.0], [4.581, 2.198, 6.262], [8.854, 0.055, 7.428], [7.263, 8.76, 17.582], [3.829, 6.102, 11.446], [1.863, 7.658, 7.719], [9.814, 6.624, 11.642], [6.109, 10.13, 12.821], [4.901, 5.1, 12.052], [8.114, 7.74, 5.349], [9.738, 1.845, 24.79], [2.37, 7.192, 16.242], [4.176, 3.33, 16.308], [6.929, 1.843, 24.84], [9.739, 5.348, 24.788], [8.498, 8.791, 21.247], [1.999, 3.594, 23.029], [4.494, 8.844, 24.791], [6.264, 3.578, 17.501], [1.189, 6.924, 20.551], [9.281, 10.566, 20.564], [11.033, 10.592, 24.417], [1.121, 3.731, 18.134], [4.471, 3.588, 20.761], [4.489, 1.85, 24.786], [8.899, 5.28, 21.245], [8.367, 1.845, 23.317], [5.769, 1.807, 21.192], [4.53, 7.093, 22.832], [5.618, 5.811, 13.314], [9.745, 8.846, 24.791], [9.235, 5.065, 13.849], [10.709, 1.512, 20.074], [4.486, 5.348, 24.792], [6.928, 5.343, 24.842], [4.524, 3.601, 22.831], [8.353, 5.288, 18.39], [5.783, 7.094, 24.417], [2.069, 3.486, 16.439], [3.118, 5.345, 23.315], [6.902, 2.288, 19.583], [1.944, 8.647, 19.741], [4.518, 10.763, 20.579], [7.249, 3.595, 23.028], [11.036, 7.094, 24.413], [4.737, 9.547, 17.516], [8.629, 3.422, 19.055], [5.08, 5.858, 18.449], [3.407, 3.654, 19.064], [9.775, 3.593, 22.834], [1.961, 5.327, 19.308], [9.811, 3.485, 20.73], [8.366, 5.345, 23.317], [1.955, 2.113, 19.287], [9.778, 10.593, 22.833], [1.68, 5.345, 24.838], [10.168, 5.8, 18.95], [9.62, 7.119, 20.607], [1.679, 1.843, 24.844], [6.936, 8.846, 24.843], [7.253, 10.593, 23.025], [5.779, 3.595, 24.415], [6.235, 4.196, 20.157], [3.529, 5.4, 21.009], [7.254, 7.096, 23.03], [5.786, 10.593, 24.415], [2.002, 10.595, 23.029], [4.529, 10.591, 22.834], [3.344, 8.947, 21.144], [9.779, 7.096, 22.831], [3.812, 7.162, 14.893], [3.122, 8.846, 23.317], [3.115, 1.845, 23.318], [2.361, 9.33, 16.39], [2.936, 5.327, 17.036], [2.005, 7.096, 23.023], [2.396, 7.362, 18.313], [11.029, 3.593, 24.417], [7.835, 0.404, 19.206], [8.371, 8.845, 23.318], [1.686, 8.843, 24.84], [5.789, 9.322, 19.865], [3.368, 10.511, 17.072], [2.314, 3.879, 13.05], [2.809, 10.521, 19.08], [5.695, 5.753, 15.892], [9.917, 5.224, 15.314], [5.653, 2.086, 16.208], [2.389, 4.527, 14.54], [4.278, 0.865, 15.867], [8.45, 1.935, 21.204], [6.685, 0.807, 16.86], [4.98, 4.802, 17.158], [6.31, 2.476, 14.817], [5.653, 7.045, 20.518], [2.24, 1.599, 17.261], [3.144, 1.858, 21.065], [0.659, 6.534, 15.551], [3.422, 0.356, 12.973], [5.196, 1.322, 18.89], [8.631, 5.494, 16.459], [10.538, 9.156, 19.785], [5.866, 4.567, 10.877], [8.164, 3.16, 12.034], [6.456, 9.978, 18.161], [7.786, 6.831, 19.5], [10.694, 3.732, 15.623], [1.214, 3.913, 20.554]]}, "run_times": ["melt and quench of 2 cells with the learned potential PET-MAD, 64 runs (170 atoms): 3,049 to 9,246 s each on 4 vCPUs (AMD EPYC).", "r²SCAN relaxation, 128 runs (170 atoms): 120 to 1,245 s each on 16 vCPUs (AMD EPYC, Intel Xeon).", "HSE06 single point, 4 runs (170 atoms): 857 to 1,393 s each on 16 vCPUs (AMD EPYC, Intel Xeon)."]}